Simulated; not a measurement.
{"formula": "La3Fe2Cu2Si4", "space_group": "Immm", "property": "plasma frequency and Fermi velocity", "method": {"name": "r²SCAN", "program": "The DFT code and BoltzTraP2 26.3.1", "known_error": "In our tests on 28 metals, its plasma frequencies missed the measured ones by 13% in the median and were mostly too high, most of all in the magnets Fe and FeSn, at 1.7 and 2.6 times the measured."}, "notes": ["BoltzTraP2 interpolated the bands from 1083 irreducible k-points. The sums over the Fermi surface are at 300 K, without spin–orbit coupling, averaged over magnetic domains. The plasma frequency is Drude's, unscreened. All electrons are taken to have one mean free path λ, which isn't calculated. Correlations that make electrons heavier are left out.", "These are the figures of the magnetic order that is given, and can change much with that order.", "The remaining notes are on the crystal's structure and ground state.", "r²SCAN puts the magnetic metals Cr, Fe and Co too low in energy beside many of their compounds, so one that has been made can seem unstable, most of all where that element is among its competing phases.", "r²SCAN can give a metal moments that are too large, or that the real one lacks, and can choose the wrong order."], "caution": "The crystal's structure or ground state is in some doubt; see the notes after the results.", "values": {"plasma_frequency_eV": 1.94, "rms_fermi_velocity_1e5_m_per_s": 2.38, "resistivity_times_mean_free_path_1e-16_ohm_m2": 33.6, "lowest_plasma_frequency_eV": 1.43, "highest_plasma_frequency_eV": 2.29, "resistivity_times_mean_free_path_along_best_axis_1e-16_ohm_m2": 25.8, "resistivity_times_mean_free_path_along_worst_axis_1e-16_ohm_m2": 54.2}, "structure": {"cell": {"a": 4.172, "b": 4.264, "c": 24.002}, "sites": [["La", "2a", 0, 0, 0], ["La", "4j", 0.5, 0, 0.1501], ["Fe", "4i", 0, 0, 0.2486], ["Cu", "4j", 0.5, 0, 0.4026], ["Si", "4i", 0, 0, 0.4494], ["Si", "4j", 0.5, 0, 0.3008]], "relaxed_in": "r²SCAN", "starting_structure": "a calculated one from the Open Quantum Materials Database"}, "ground_state": {"method": "r²SCAN", "program": "dft", "energy_above_hull_meV_per_atom": 49, "magnetic_order": "antiferromagnetic"}, "notes_on_the_results": {"notes": ["The plasma frequency is 2.29 eV along a, 2.00 along b and 1.43 along c, with a root mean square of 1.94. On their own k-mesh, these sums have 0.49 states per eV and atom at the Fermi level.", "The resistivity times λ is 25.8 × 10⁻¹⁶ Ω m² along a, 31.2 along b and 54.2 along c, with a harmonic mean of 33.6.", "The remaining notes are on the crystal's structure and ground state.", "In its magnetic order, a distortion strains the crystal by up to 0.6%, which is averaged out in the structure that is given."]}, "run_times": {"this_property": ["r²SCAN single point with band energies, 10 runs (22 atoms, 192 k-points, spin-polarised): from 89 s (bands at 74 k-points) to 3.5 min (bands at 320 k-points) on 16 vCPUs (AMD EPYC), summing to 26 min.", "BoltzTraP2, band interpolation and Boltzmann transport, 4 runs (22 atoms, 18 bands): from 4 s (74 irreducible k-points) to 8 s (1,083 irreducible k-points) on 4 vCPUs (AMD EPYC), summing to 20 s.", "Together these used 7.1 vCPU-hours."]}}